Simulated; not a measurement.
{"series": "Ions by the loss of O from WOₙ, in the gas", "what_changes": "the number of O ligands, n", "about": "These values are gathered from the members' own records, and the series may have further members that aren't given here. A pair of members is compared in the methods that have both. The methods disagree on it if two put it in opposite orders, each by more than any stated margin, and it's otherwise too close to tell if one is within that margin. Signs are counted likewise. A percentage is null where the mean size is within the margin. Agreement between methods doesn't show that they're right.", "quantities": [{"quantity": "the threshold at 0 K of dissociative attachment, with the electron on what is lost, in eV", "methods_and_checks": ["A threshold is the least energy that an electron has to bring for the parts at rest, with no barrier or resonance calculated, and a negative one means that the step gives out energy. Single points in PySCF, in a triple-zeta basis with diffuse functions (quadruple zeta for CCSD(T)), on ωB97X-D3(BJ) structures, with a shared spin–orbit shift and, unless the value is vertical, zero-point energy. A member may never have been made. Each ion has the lowest form that any start reached. Other isomers weren't searched for, and may lie lower. Thresholds of attachment aren't checked against measurements."], "members": [{"member": "e⁻ + WO → W + O⁻", "note": "The methods disagree on the spin of WO: the singlet is lower in r²SCAN-D4, by up to 0.03 eV. The relaxed WO is taken as the triplet in every method. CCSD(T) is unsure, since its triples move it by 0.64 eV for this value. Its own record has more doubts.", "ωB97M-V": 5.84, "PBE0-D3(BJ)": 5.44, "r²SCAN-D4": 5.44, "B2GP-PLYP-D3(BJ)": 6.26, "CCSD(T)": 6.01}, {"member": "e⁻ + WO2 → WO + O⁻", "note": "The methods disagree on the spin of WO: the singlet is lower in r²SCAN-D4, by up to 0.03 eV. The relaxed WO is taken as the triplet in every method. In ωB97M-V, WO2 is a mixture of spins (⟨S²⟩ is 0.44, against 0.00 for a pure singlet), and no energy is corrected for that.", "ωB97M-V": 5.09, "PBE0-D3(BJ)": 5.38, "r²SCAN-D4": 5.84, "B2GP-PLYP-D3(BJ)": 5.51, "CCSD(T)": 5.32}, {"member": "e⁻ + WO3 → WO2 + O⁻", "note": "In ωB97M-V, WO2 is a mixture of spins (⟨S²⟩ is 0.44, against 0.00 for a pure singlet), and no energy is corrected for that.", "ωB97M-V": 4.54, "PBE0-D3(BJ)": 4.72, "r²SCAN-D4": 4.88, "B2GP-PLYP-D3(BJ)": 4.97, "CCSD(T)": 4.72}], "agreement": {"margin": 0.05, "all methods": {"on_each_member's_sign": {"agree": 3, "disagree": 0}, "on_each_pair's_order": {"agree": 2, "disagree": 1}}, "PBE0-D3(BJ) against ωB97M-V": {"on_each_member's_sign": {"agree": 3, "disagree": 0}, "on_each_pair's_order": {"agree": 3, "disagree": 0}, "mean_difference": 0.0233, "mean_absolute_difference_as_percent_of_the_mean_size": 5.6, "mean_absolute_difference_in_changes_between_members_as_percent_of_their_mean_size": 53.1}, "r²SCAN-D4 against ωB97M-V": {"on_each_member's_sign": {"agree": 3, "disagree": 0}, "on_each_pair's_order": {"agree": 2, "disagree": 1}, "mean_difference": 0.23, "mean_absolute_difference_as_percent_of_the_mean_size": 9.6, "mean_absolute_difference_in_changes_between_members_as_percent_of_their_mean_size": 88.5}, "B2GP-PLYP-D3(BJ) against ωB97M-V": {"on_each_member's_sign": {"agree": 3, "disagree": 0}, "on_each_pair's_order": {"agree": 3, "disagree": 0}, "mean_difference": 0.423, "mean_absolute_difference_as_percent_of_the_mean_size": 8.2, "mean_absolute_difference_in_changes_between_members_as_percent_of_their_mean_size": 0.8}, "CCSD(T) against ωB97M-V": {"on_each_member's_sign": {"agree": 3, "disagree": 0}, "on_each_pair's_order": {"agree": 3, "disagree": 0}, "mean_difference": 0.193, "mean_absolute_difference_as_percent_of_the_mean_size": 3.7, "mean_absolute_difference_in_changes_between_members_as_percent_of_their_mean_size": 4.6}}}, {"quantity": "the threshold at 0 K of dissociative ionisation, in eV", "methods_and_checks": ["A threshold is the least energy that an electron has to bring for the parts at rest, with no barrier or resonance calculated, and a negative one means that the step gives out energy. Single points in PySCF, in a triple-zeta basis with diffuse functions (quadruple zeta for CCSD(T)), on ωB97X-D3(BJ) structures, with a shared spin–orbit shift and, unless the value is vertical, zero-point energy. A member may never have been made. Each ion has the lowest form that any start reached. Other isomers weren't searched for, and may lie lower. The check that follows covers only the members that are marked as within it. On 16 measured thresholds of dissociative ionisation (of halomethanes, three hydrides and three carbonyls), ωB97M-V is off by a mean of 0.25 eV (2.1%), which passes the limit of 3% that was set beforehand, as do its trends."], "members": [{"member": "e⁻ + WO → W⁺ + O + 2 e⁻", "note": "The methods disagree on the spin of WO: the singlet is lower in r²SCAN-D4, by up to 0.03 eV. The relaxed WO is taken as the triplet in every method. CCSD(T) is unsure, since its triples move it by 0.89 eV for this value. Its own record has more doubts.", "ωB97M-V": 14.89, "PBE0-D3(BJ)": 14.62, "r²SCAN-D4": 14.85, "B2GP-PLYP-D3(BJ)": 15.16, "CCSD(T)": 15.04}, {"member": "e⁻ + WO2 → WO⁺ + O + 2 e⁻", "note": "CCSD(T) is unsure, since its triples move it by 0.71 eV for this value. In ωB97M-V, WO2 is a mixture of spins (⟨S²⟩ is 0.44, against 0.00 for a pure singlet), and no energy is corrected for that.", "ωB97M-V": 14.63, "PBE0-D3(BJ)": 14.49, "r²SCAN-D4": 14.91, "B2GP-PLYP-D3(BJ)": 14.77, "CCSD(T)": 14.68}, {"member": "e⁻ + WO3 → WO2⁺ + O + 2 e⁻", "ωB97M-V": 14.83, "PBE0-D3(BJ)": 14.8, "r²SCAN-D4": 15.06, "B2GP-PLYP-D3(BJ)": 14.93, "CCSD(T)": 14.8}], "agreement": {"margin": 0.05, "all methods": {"on_each_member's_sign": {"agree": 3, "disagree": 0}, "on_each_pair's_order": {"agree": 1, "disagree": 2}}, "PBE0-D3(BJ) against ωB97M-V": {"on_each_member's_sign": {"agree": 3, "disagree": 0}, "on_each_pair's_order": {"agree": 2, "disagree": 1}, "mean_difference": -0.147, "mean_absolute_difference_as_percent_of_the_mean_size": 1.0, "mean_absolute_difference_in_changes_between_members_as_percent_of_their_mean_size": 92.3}, "r²SCAN-D4 against ωB97M-V": {"on_each_member's_sign": {"agree": 3, "disagree": 0}, "on_each_pair's_order": {"agree": 1, "disagree": 2}, "mean_difference": 0.157, "mean_absolute_difference_as_percent_of_the_mean_size": 1.2, "mean_absolute_difference_in_changes_between_members_as_percent_of_their_mean_size": 123.1}, "B2GP-PLYP-D3(BJ) against ωB97M-V": {"on_each_member's_sign": {"agree": 3, "disagree": 0}, "on_each_pair's_order": {"agree": 3, "disagree": 0}, "mean_difference": 0.17, "mean_absolute_difference_as_percent_of_the_mean_size": 1.1, "mean_absolute_difference_in_changes_between_members_as_percent_of_their_mean_size": 65.4}, "CCSD(T) against ωB97M-V": {"on_each_member's_sign": {"agree": 3, "disagree": 0}, "on_each_pair's_order": {"agree": 3, "disagree": 0}, "mean_difference": 0.0567, "mean_absolute_difference_as_percent_of_the_mean_size": 0.5, "mean_absolute_difference_in_changes_between_members_as_percent_of_their_mean_size": 69.2}}}, {"quantity": "the threshold at 0 K of dissociative attachment, with the electron on what remains, in eV", "methods_and_checks": ["A threshold is the least energy that an electron has to bring for the parts at rest, with no barrier or resonance calculated, and a negative one means that the step gives out energy. Single points in PySCF, in a triple-zeta basis with diffuse functions (quadruple zeta for CCSD(T)), on ωB97X-D3(BJ) structures, with a shared spin–orbit shift and, unless the value is vertical, zero-point energy. A member may never have been made. Each ion has the lowest form that any start reached. Other isomers weren't searched for, and may lie lower. Thresholds of attachment aren't checked against measurements."], "members": [{"member": "e⁻ + WO → W⁻ + O", "note": "The methods disagree on the spin of WO: the singlet is lower in r²SCAN-D4, by up to 0.03 eV. The relaxed WO is taken as the triplet in every method. The spin–orbit shift, which is only rough for a transition metal's ions, is 0.15 eV for this value.", "ωB97M-V": 6.25, "PBE0-D3(BJ)": 6.05, "r²SCAN-D4": 6.23, "B2GP-PLYP-D3(BJ)": 6.62, "CCSD(T)": 6.31}, {"member": "e⁻ + WO2 → WO⁻ + O", "note": "In ωB97M-V, WO2 is a mixture of spins (⟨S²⟩ is 0.44, against 0.00 for a pure singlet), and no energy is corrected for that.", "ωB97M-V": 5.57, "PBE0-D3(BJ)": 5.7, "r²SCAN-D4": 6.16, "B2GP-PLYP-D3(BJ)": 6.05, "CCSD(T)": 5.78}, {"member": "e⁻ + WO3 → WO2⁻ + O", "note": "In the reference determinant of CCSD(T), WO2⁻ is a mixture of spins (⟨S²⟩ is 1.09, against 0.75 for a pure doublet), which makes CCSD(T) and B2GP-PLYP-D3(BJ) less sure.", "ωB97M-V": 3.83, "PBE0-D3(BJ)": 3.99, "r²SCAN-D4": 4.27, "B2GP-PLYP-D3(BJ)": 4.38, "CCSD(T)": 4.05}], "agreement": {"margin": 0.05, "all methods": {"on_each_member's_sign": {"agree": 3, "disagree": 0}, "on_each_pair's_order": {"agree": 3, "disagree": 0}}, "PBE0-D3(BJ) against ωB97M-V": {"on_each_member's_sign": {"agree": 3, "disagree": 0}, "on_each_pair's_order": {"agree": 3, "disagree": 0}, "mean_difference": 0.03, "mean_absolute_difference_as_percent_of_the_mean_size": 3.1, "mean_absolute_difference_in_changes_between_members_as_percent_of_their_mean_size": 14.9}, "r²SCAN-D4 against ωB97M-V": {"on_each_member's_sign": {"agree": 3, "disagree": 0}, "on_each_pair's_order": {"agree": 3, "disagree": 0}, "mean_difference": 0.337, "mean_absolute_difference_as_percent_of_the_mean_size": 6.7, "mean_absolute_difference_in_changes_between_members_as_percent_of_their_mean_size": 25.2}, "B2GP-PLYP-D3(BJ) against ωB97M-V": {"on_each_member's_sign": {"agree": 3, "disagree": 0}, "on_each_pair's_order": {"agree": 3, "disagree": 0}, "mean_difference": 0.467, "mean_absolute_difference_as_percent_of_the_mean_size": 8.9, "mean_absolute_difference_in_changes_between_members_as_percent_of_their_mean_size": 7.4}, "CCSD(T) against ωB97M-V": {"on_each_member's_sign": {"agree": 3, "disagree": 0}, "on_each_pair's_order": {"agree": 3, "disagree": 0}, "mean_difference": 0.163, "mean_absolute_difference_as_percent_of_the_mean_size": 3.1, "mean_absolute_difference_in_changes_between_members_as_percent_of_their_mean_size": 6.6}}}]}